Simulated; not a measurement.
{"formula": "CuMgRhF6", "space_group": "P4_2nm", "property": "electric field gradients and quadrupole couplings", "method": {"name": "r²SCAN", "program": "dft", "known_error": "In our tests on 74 crystals, 83 quadrupole couplings of various elements lay typically 10% from the measured ones, and within 25% four times in five, though small ones can be far off."}, "notes": ["The gradients are for atoms at rest. Vzz is the tensor's principal value of largest size. A coupling is the size of eQVzz/h, for the isotope's tabulated quadrupole moment Q (Stone, IAEA, INDC(NDS)-0833, 2021). A site's number counts its element's sites in the structure's order.", "The remaining notes are on the crystal's structure and ground state.", "r²SCAN puts Cu's and Ag's filled d levels too high, so such a compound's gap is typically 1 to 2 eV too narrow, and can close."], "structure": {"cell": {"a": 4.743, "c": 9.465}, "sites": [["Cu", "2a", 0, 0, 0], ["Mg", "2a", 0, 0, 0.3308], ["Rh", "2a", 0, 0, 0.6656], ["F", "4c", 0.1903, 0.1903, 0.4995], ["F", "4c", 0.1988, 0.1988, 0.1718], ["F", "4c", 0.2032, 0.2032, 0.8253]], "relaxed_in": "r²SCAN", "starting_structure": "a calculated one from the Alexandria database"}, "values": {"sites": {"Cu": {"Vzz_1e21_V_per_m2": -2.02, "asymmetry": 0.74, "Vzz_axis": "at right angles to c", "isotope": "63Cu", "quadrupole_coupling_size_MHz": 10.8, "highest_NQR_line_MHz": 5.85}, "Mg": {"Vzz_1e21_V_per_m2": 0.72, "asymmetry": 0.36, "isotope": "25Mg", "quadrupole_coupling_size_MHz": 3.44, "highest_NQR_line_MHz": 1.01}, "Rh": {"Vzz_1e21_V_per_m2": 3.55, "asymmetry": 0.32}, "F1": {"Vzz_1e21_V_per_m2": 12.8, "asymmetry": 0.68}, "F2": {"Vzz_1e21_V_per_m2": 13.2, "asymmetry": 0.58}, "F3": {"Vzz_1e21_V_per_m2": 11.3, "asymmetry": 0.74}}}, "ground_state": {"method": "r²SCAN", "program": "dft", "energy_above_hull_meV_per_atom": 109, "magnetic_order": "none"}, "notes_on_the_results": {"notes": ["By Löwdin's projections, Cu's d orbitals hold 9.69 electrons, and dxy + dx²−y² − (dxz + dyz)/2 − dz² is −0.09, with z along the axis of Vzz. These counts move charge from anions to cations, so they compare only between sites with like neighbours, and to about 0.03 electron. A positive imbalance makes Vzz more positive, but uneven p orbitals, which aren't counted, often outweigh it."]}, "run_times": {"this_property": ["r²SCAN single point with electric field gradients (18 atoms, 192 k-points): 24 s on 4 vCPUs (AMD EPYC).", "r²SCAN single point (18 atoms, 192 k-points): 29 s on 4 vCPUs (AMD EPYC).", "Together these used 3.5 vCPU-minutes."]}}